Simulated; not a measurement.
{"step": "Hacac* → acac* + H*", "abbreviations": {"Hacac": "acetylacetone (enol), C5H8O2", "acac": "acetylacetonate, C5H7O2"}, "face": "Ru(0001)", "about": "Part of a network of reactions for the thermal atomic layer deposition of Ru on itself. The slab was cut from the crystal at rev-vdW-DF2's lattice (a = 2.711, c = 4.276 Å), and is 6.4 Å thick, with its lowest 50% of atoms held. In rev-vdW-DF2's tests of this slab with Cl, CO and an adatom, a finer k-mesh than the energies' moved an energy of adsorption by up to 0.01 eV (0.5%), a wider cell (where the site was the same) by 0.01 eV (0.6%), and more held layers by 0.07 eV (3.3%), where the percentages are of those energies' mean size.", "method": "Plane-wave PAW DFT in our DFT code. rev-vdW-DF2 made the structures and vibrations, from starts that learned potentials proposed, and r²SCAN+rVV10, optB88-vdW and RPBE are single points on those structures. optB88-vdW is close kin to rev-vdW-DF2, so their agreement shows little, and RPBE has no dispersion, so it binds large fragments too weakly. A star marks what is adsorbed. Each fragment is alone in its cell on a clean face, where a film that grows is crowded and rough. Energies are electronic, with no zero-point energy unless they say so. The slab is Ru64, with its lowest 32 atoms held, in a cell of 1.02 nm² by 25 Å, with a dipole correction. Its k-mesh is 2×2 shifted for structures and 3×3 shifted for energies, which are extrapolated from a Gaussian smearing of 0.2 eV. Each energy had a search for lower electronic states. rev-vdW-DF2's also tested for a magnet, and the other methods have spin only where it found one. Wavenumbers are with the slab held still, so by the reduced mass the stretch of a bond to one of its atoms is too low, by up to about half where that atom is much the lighter. Reactants and products are each at their lowest found, and apart, from runs that aren't among those timed here. Free molecules and solids were relaxed in rev-vdW-DF2 too, in cells and meshes of their own, and each method has one cutoff for them and the slab. Atoms count as bonded within 1.22 times the sum of their covalent radii plus 0.1 Å, and hollows of different stacking aren't told apart.", "search": "The learned potential PET-MAD began 18 scans and 40 guesses with the bonds half made, and refined the lowest, which it also tried at 24 other places. Another learned potential climbed from 32 copies of the lowest tops. DFT tried 3 of the lowest paths, and a lower one may exist. Moves between sites and conformers are taken to be faster than the step. One calculator jumped between all these structures, which is the likely cause of any warning on its trajectory's energy.", "known_errors": ["Against 15 barriers of small molecules on Ru, Rh, Ir and NiAl, derived from measurements (three are those of functionals that match molecular beams, one of them RPBE), the mean absolute error was 0.41 eV (46% of the mean size) in rev-vdW-DF2, 0.50 (55%) in r²SCAN+rVV10, 0.35 (39%) in optB88-vdW and 0.16 (18%) in RPBE. On average rev-vdW-DF2 put the 7 from the gas 0.56 eV (77%) too low, the 5 splittings on the surface 0.29 eV (31%) too low and the 3 recombinations 0.28 eV (22%) too high. In rev-vdW-DF2, 29 differences between them of over 0.2 eV (0.87 on average) were 58% off, and 86% had the right sign. So rev-vdW-DF2 missed our pass mark (0.2 eV and 25%, with differences under 50% off and 85% right in sign). RPBE met it. Trends between faces are barely tested. No measured case had a halogen, a precursor or a large ligand, or was on Mo or a silicide.", "A random 162 steps were searched again on PET-MAD alone, about three times as hard and from another seed. In rev-vdW-DF2 its top was over 0.1 eV lower (about 14% of a typical barrier) in 24, and that much higher in 11. Only 10 of the lower ones were converged saddles that lead to the products, and those were at most 0.5 eV lower.", "As a test of the program alone, VASP made r²SCAN+rVV10 single points on the same structures for 1099 steps of smaller fragments without spin. Its barriers differed from our DFT code's by a mean 0.004 eV (0.6% of their mean size), and by at most 0.03."], "outcome": "The top is a saddle that was converged on DFT's forces, with a negative curvature along its mode. DFT relaxations from its two sides gave the structures before and after it. Those could stop at 0.05 eV/Å, so either may be a shelf and no true minimum.", "top_above_the_reactants_eV": {"rev-vdW-DF2": 0.61, "r²SCAN+rVV10": 0.67, "optB88-vdW": 0.66, "RPBE": 0.66, "range": "0.06 eV, 9% of their mean size (0.06 eV without RPBE)"}, "top_above_the_free_molecule_eV": {"rev-vdW-DF2": -1.17, "r²SCAN+rVV10": -1.5, "optB88-vdW": -1.08, "RPBE": 0.82, "range": "2.32 eV, 203% of their mean size (0.42 eV without RPBE)", "signs": "differ, but only by RPBE's"}, "reaction_energy_eV": {"rev-vdW-DF2": -0.59, "r²SCAN+rVV10": -0.67, "optB88-vdW": -0.55, "RPBE": -0.48, "range": "0.19 eV, 33% of their mean size (0.12 eV without RPBE)", "signs": "agree"}, "rates": {"about": "By transition-state theory, at kT/h over the highest in free energy of the top and the two sides, with no tunnelling, diffusion or count of equivalent paths. Where two fragments meet, a constant is per site, and is to be multiplied by both coverages. The adsorbate's atoms vibrate harmonically on a rigid slab, with imaginary modes and those under 50 cm⁻¹ raised to that, which understates the entropy of what is loosely bound.", "°C": [200, 300, 400], "forward": {"rev-vdW-DF2_zero_point_change_to_the_top_eV": -0.18, "rev-vdW-DF2_prefactor_over_the_top_at_300_°C_per_s": "8.6e+12", "log10_rate_constant_per_s": {"rev-vdW-DF2": [8.2, 9.1, 9.7], "r²SCAN+rVV10": [7.5, 8.6, 9.3], "optB88-vdW": [7.7, 8.7, 9.4], "RPBE": [7.7, 8.7, 9.4], "range": [0.7, 0.5, 0.4], "range_without_RPBE": [0.7, 0.5, 0.4]}}, "backward": {"rev-vdW-DF2_zero_point_change_to_the_top_eV": -0.05, "rev-vdW-DF2_prefactor_over_the_top_at_300_°C_per_s": "1.6e+13", "log10_rate_constant_per_s": {"rev-vdW-DF2": [1.0, 3.2, 4.7], "r²SCAN+rVV10": [-0.6, 1.9, 3.6], "optB88-vdW": [0.8, 3.1, 4.6], "RPBE": [1.6, 3.7, 5.2], "range": [2.2, 1.8, 1.6], "range_without_RPBE": [1.6, 1.3, 1.1]}}, "from_the_gas": {"about": "Of an ideal gas that is trapped at every collision, and then either leaves or takes this step, on 15 sites a nm².", "collisions_per_site_and_s_at_10_Pa": [8100.0, 7300.0, 6800.0], "log10_chance_per_collision": {"rev-vdW-DF2": [0.0, 0.0, 0.0], "r²SCAN+rVV10": [0.0, 0.0, 0.0], "optB88-vdW": [0.0, 0.0, 0.0], "RPBE": [-13.7, -12.4, -11.4], "range": [13.7, 12.4, 11.4], "range_without_RPBE": [0.0, 0.0, 0.0]}}}, "in_rev-vdW-DF2": {"apart": {"Hacac*": "C to 1 Ru (×3); O to 1 Ru (×2)", "acac*": "C to 1 Ru (×2); O to 2 Ru (×2); C to 2 Ru", "H*": "H to 3 Ru"}, "along_the_path": {"before": {"eV_against_the_top_on_the_structures_mesh": -0.43, "parting_O14–H15_Å": 0.98, "bonded": "C to 1 Ru (×3); O to 2 Ru; O to 1 Ru"}, "top": {"eV_against_the_top_on_the_structures_mesh": 0.0, "parting_O14–H15_Å": 1.34, "bonded": "C to 1 Ru (×3); O to 2 Ru; O to 1 Ru; H to 2 Ru"}, "after": {"eV_against_the_top_on_the_structures_mesh": -0.96, "parting_O14–H15_Å": 3.38, "bonded": "C to 1 Ru (×3); O to 2 Ru; O to 1 Ru; H to 3 Ru"}}, "at_the_top": {"bonds_to_the_slab_Å": {"C5–Ru(s)": [2.16], "O6–Ru(s)": [2.11, 2.23], "C7–Ru(s)": [2.29], "C9–Ru(s)": [2.4], "O14–Ru(s)": [2.18], "H15–Ru(s)": [1.98, 2.01]}, "own_bonds_Å": {"C1–C5": 1.52, "C5–O6": 1.41, "C5–C7": 1.5, "C7–C9": 1.42, "C9–C10": 1.5, "C9–O14": 1.37}, "bader_charge_e": -0.85, "bader_charges_e": {"C1": 0.03, "C5": 0.36, "O6": -0.96, "C7": -0.12, "C9": 0.47, "C10": 0.03, "O14": -1.01}, "work_function_eV": {"clean": 5.3, "with_it": 4.6}, "d_band_centre_of_the_bonded_atoms_when_clean_eV": -1.46, "largest_move_of_a_slab_atom_Å": 0.13, "wavenumbers_cm-1": "1246i 92 108 142 157 197 227 232 245 263 299 338 373 429 484 516 566 576 746 794 825 881 914 978 992 1015 1045 1072 1135 1164 1253 1345 1351 1391 1400 1418 1424 1444 2883 2912 2942 2981 3008 3026 3034", "structure_Å": "C1 0.00 0.00 3.15; H2 1.04 0.24 2.89; H3 -0.07 -1.07 3.37; H4 -0.26 0.57 4.06; C5 -0.93 0.41 2.03; O6 -0.77 1.78 1.73; C7 -2.38 0.07 2.18; H8 -3.03 0.83 2.64; C9 -2.81 -1.28 2.27; C10 -4.03 -1.70 3.03; H11 -3.73 -1.97 4.06; H12 -4.78 -0.90 3.07; H13 -4.50 -2.60 2.59; O14 -1.89 -2.28 2.12; H15 -0.90 -1.77 1.37; Ru(s) -0.58 -0.34 0.03; Ru(s) -1.93 2.06 -0.01; Ru(s) 0.68 2.02 0.06; Ru(s) -3.31 -0.34 0.12; Ru(s) -2.00 -2.72 -0.01"}}, "notes": ["In RPBE the reactant lies above the free molecule at this structure, so that method's rates here mean little.", "No barrier was sought between the gas and its adsorbed state."], "run_times": ["a search for a fragment's poses with the learned potential PET-MAD (79 atoms): 213 s on 16 vCPUs (AMD EPYC).", "a search for a step's saddles with the learned potential PET-MAD (79 atoms): 737 s on 16 vCPUs (AMD EPYC).", "rev-vdW-DF2 search for a saddle and its ends in our DFT code, with the learned potential PET-MAD choosing the steps (79 atoms): 627 s on 16 vCPUs (AMD EPYC).", "rev-vdW-DF2 relaxation of a slab in our DFT code (64 atoms): 29 s on 16 vCPUs (AMD EPYC).", "rev-vdW-DF2 single point on a slab in our DFT code, with a search for lower electronic states, 3 runs (64 to 79 atoms): 18 to 319 s each on 16 vCPUs (AMD EPYC).", "r²SCAN+rVV10 single point on a slab in our DFT code, with a search for lower electronic states, 2 runs (64 to 79 atoms): 115 to 139 s each on 16 vCPUs (AMD EPYC).", "optB88-vdW single point on a slab in our DFT code, with a search for lower electronic states, 2 runs (64 to 79 atoms): 35 to 71 s each on 16 vCPUs (AMD EPYC).", "RPBE single point on a slab in our DFT code, with a search for lower electronic states, 2 runs (64 to 79 atoms): 31 to 39 s each on 16 vCPUs (AMD EPYC).", "searches for saddles and their ends with a learned potential, and not DFT (79 atoms): 18 s on one shared H100.", "rev-vdW-DF2 force constants of an adsorbate by finite differences in our DFT code, 3 runs (79 atoms): 392 to 576 s each on 16 vCPUs (AMD EPYC)."]}